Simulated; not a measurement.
{"formula": "AgMgPO4", "space_group": "P-1", "property": "band gap under pressure", "method": {"name": "r²SCAN, from cells of slightly less and more volume with the shape and atoms relaxed, at 0 K", "program": "dft", "known_error": "In our tests of r²SCAN on nine mostly stiff crystals without moments, the gap's dE/d ln V was on average 1.0 eV from the measured one and its dE/dP 7 meV per GPa, though a soft crystal's error per GPa can be many times that."}, "notes": ["The remaining notes are on the crystal's structure and ground state.", "r²SCAN puts Cu's and Ag's filled d levels too high, so such a compound's gap is typically 0.8 to 1.5 eV too narrow, and can close."], "caution": "Some of these results are doubtful; see the notes after them.", "values": {"gap_slope_with_pressure_meV_per_GPa": null, "gap_slope_with_log_volume_eV": null, "least_direct_gap_slope_with_log_volume_eV": null, "hydrostatic_bulk_modulus_GPa": null}, "structure": {"cell": {"a": 5.615, "b": 6.528, "c": 9.514, "alpha": 74.58, "beta": 79.01, "gamma": 77.59}, "sites": [["Ag", "2i", 0.1995, 0.4609, 0.2682], ["Ag", "2i", 0.3016, 0.6166, 0.629], ["Mg", "2i", 0.2134, 0.8326, 0.9332], ["Mg", "2i", 0.3277, 0.9271, 0.2878], ["P", "2i", 0.1828, 0.1402, 0.5943], ["P", "2i", 0.3256, 0.2844, 0.9702], ["O", "2i", 0.0814, 0.7263, 0.3883], ["O", "2i", 0.1389, 0.1563, 0.9501], ["O", "2i", 0.1788, 0.9264, 0.7145], ["O", "2i", 0.2397, 0.5253, 0.925], ["O", "2i", 0.2465, 0.0995, 0.4403], ["O", "2i", 0.3741, 0.2605, 0.6206], ["O", "2i", 0.3757, 0.2094, 0.1345], ["O", "2i", 0.4151, 0.7788, 0.1152]], "relaxed_in": "r²SCAN", "starting_structure": "a guess, made by putting other elements into another crystal's structure, and relaxing or resizing it with learned potentials"}, "ground_state": {"method": "r²SCAN", "program": "dft", "energy_above_hull_meV_per_atom": 0, "band_gap_eV": 2.37, "magnetic_order": "none"}, "notes_on_the_results": {"notes": ["Under pressure the structure rearranges, with atoms moving by up to 0.14 Å, so the numbers that follow may be far off, and don't count as results. With 2% less and more volume (steps of 0.02 in ln V), and the shape and atoms relaxed, the pressure changes by +0.76 and −1.14 GPa, which is a bulk modulus of 47.6 GPa. Each 1% of volume changes a by 0.80%, b by −0.05% and c by 0.11%, and the angles too. The r²SCAN gap changes by +16 meV when squeezed and by −5 meV when stretched. Those make no single slope. The squeezed side alone gives a dE/d ln V of −0.82 eV and the stretched side −0.26, and neither counts as a result. The least direct gap changes by +51 meV when squeezed and by −43 meV when stretched. Those make no single slope. The squeezed side alone gives a dE/d ln V of −2.56 eV and the stretched side −2.13, and neither counts as a result."]}, "run_times": {"this_property": ["r²SCAN relaxation in a fixed cell, 11 runs (28 atoms, 140 k-points): from 53 s (2 steps) to 1.8 min (5 steps) on 16 vCPUs (Intel Xeon), summing to 15 min.", "r²SCAN single point with band energies, 3 runs (28 atoms, 32 k-points): from 26 s (bands at 83 k-points) to 29 s (bands at 95 k-points) on 16 vCPUs (Intel Xeon), summing to 82 s.", "Together these used 4.4 vCPU-hours."]}}